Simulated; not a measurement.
{"film": "amorphous In–Ga–Zn oxide (In:Ga:Zn = 5:1:6)", "defect": "one H in an oxygen vacancy", "method": "Plane-wave PAW DFT in VASP 6.6.1, with the potentials In_d, Ga_d_GW, Zn, O and H, at 450 eV, in a periodic amorphous cell of about 72 metal atoms, made self-consistent at the one k-point (¼, ¼, ¼). Each run begins with a rough one in PBEsol, which in a charged cell gives a BRMIX warning, as it starts from neutral atoms. Every run is a single point at a structure that r²SCAN relaxed in our DFT code, in a cell that a learned potential had quenched. A defect's structure is a minimum from a search about one site. It needn't be the lowest there, nor its charge the stable one. The cell has one defect for about 100 O, and a uniform background cancels any charge. Its O are matched to the perfect film's by the least movement, which also names any vacant site, and a distance from the defect is from the nearest of that site and its H. r²SCAN and LAK are meta-GGAs, and HSE06 is a screened hybrid. A hyperfine coupling, as ESR or ENDOR sees it, is between the cell's one unpaired electron and a nucleus, with the atoms at rest, scalar relativity and no spin–orbit coupling. It has an isotropic (Fermi contact) part and a dipolar one, and its principal values include both. The core's polarisation is included for O, and left out for the metals. The nuclear g-factors are 5.586 for ¹H, −0.758 for ¹⁷O, 1.231 for ¹¹⁵In, 1.344 for ⁶⁹Ga and 0.350 for ⁶⁷Zn, from PySCF's table. An atom's spin is that within its own sphere, so the atoms' spins add up to less than one, and H's small sphere holds only about 37% of a neutral H atom's. The spread is the share of the atoms over which the spin lies, by the participation ratio of their spins' sizes. The pattern's standard deviation is that in field of all the ESR lines together, resolved splittings included, from the couplings of all the cell's In, Ga and H, taken as those isotopes, over all directions, at a g of 2 and in a much greater field. It isn't one line's width, and where one nucleus gives most of it, ESR may see separate lines. In, Ga and Zn count as bonded to O within 2.65, 2.35 and 2.5 Å, and to H within 2.45, 2.2 and 2.25, and H to O within 1.3.", "film's_making": "The film is modelled by 7 cubic, periodic and stoichiometric cells of 162 atoms, with no surface and no hydrogen of their own. A learned potential cooled each from a melt, at 10 K/ps from 1,900 to 700 K, at no pressure. 1 more of this film's cells was dropped for beginning to crystallise. r²SCAN relaxed the cells to zero pressure, though a cube keeps a shear stress of about 1 GPa, and aged them: it put a vacancy (neutral, and +2) or a proton at each O, or a hydride beside each metal atom, relaxed, undid that and relaxed again, and kept any form that was over 0.04 eV lower with no O–O or metal–metal bond. A wider search can still find lower ones. A sputtered or ALD film isn't made so, and its structure may differ.", "known_errors": "Such a form is almost never the stable one, and many sites have none. Of about 2,100, 99% lay over the mean of the two neighbouring charges in HSE06, and a neutral H atom by 1.7 to 3.2 eV. In eight small radicals in r²SCAN, each element's largest principal values were on average within 3% of those of PySCF with all electrons. In another, whose spin lies in a p orbital of O, r²SCAN's isotropic part there was 50% too large, and HSE06's 4%. At a Zn with spin in its d shell, the core's term that is left out can exceed the isotropic coupling. In six defects' cells in r²SCAN, four k-points moved the largest isotropic coupling by at most 3%, though in three the gap closed, so a larger cell, which wasn't tried, might not hold the electron so. LAK's and HSE06's values are at r²SCAN's structure, and would differ at their own. No second code has repeated a film.", "lab_check": "Against the largest principal values at ten nuclei, of interstitial Zn in ZnSe, H in CaF₂, muonium in MgO and the radicals ZnH, GaO and InO, HSE06's median miss was 5%, with eight within 30%, which passes our bars of 15% and three quarters. r²SCAN's was 5%, and LAK's 6%. But the only Ga and In among them, in GaO and InO, were 46 and 68% too small in HSE06, 30 and 44% in r²SCAN, and 10 and 12% in LAK. We found no measured coupling of a vacancy, or in a film.", "series": "Hyperfine couplings: single H atoms in oxygen vacancies in amorphous In–Ga–Zn oxide (In:Ga:Zn = 5:1:6)", "cell": {"name": "cell 2, site 109", "atoms_with_no_defect": "In30 Ga6 Zn36 O90", "side_Å": 12.76, "film's_density_g/cm³": 6.14}, "charge": "0", "hydrogen_is": "H on metal", "metals_about_the_vacant_site_in_the_perfect_film": "InGaZn2", "about_this_form": ["A wider search in r²SCAN has since found a lower form at this site and charge.", "In r²SCAN this form's highest filled level lies over the conduction edge or within 0.3 eV of it, so in a larger cell the band may take its electrons."], "electrons": "one more than O²⁻, OH⁻, H⁻ and H₂ need", "spin's_spread": {"r²SCAN": 0.068, "LAK": 0.061, "HSE06": 0.055}, "atom_with_the_most_spin_in_its_sphere": {"r²SCAN": "Ga 31", "LAK": "Ga 31", "HSE06": "Ga 31"}, "nuclei,_which_are_any_H_and_the_atoms_with_the_most_spin_or_contact_density": [{"nucleus": "¹H of atom 161", "neighbours_(and_how_many_O_each_metal_has)": "Zn at 1.72 Å (3 O), Zn at 1.79 Å (3 O); nearest O at 2.59 and 2.70 Å", "spin_in_s,_p_and_d": {"r²SCAN": "0.028 0.001 0.000", "LAK": "0.026 0.001 0.000", "HSE06": "0.026 0.001 0.000"}, "isotropic_coupling_MHz": {"r²SCAN": 111, "LAK": 103, "HSE06": 99}, "principal_values_MHz": {"r²SCAN": [107, 109, 118], "LAK": [98, 100, 110], "HSE06": [94, 96, 107]}}, {"nucleus": "⁶⁹Ga of atom 31", "neighbours": "O at 1.79, 1.84 and 1.89 Å; nearest metal Zn at 2.78 Å", "from_the_defect_Å": 1.64, "in_the_perfect_film": "O at 1.79, 1.84, 1.85 and 1.90 Å; nearest metal Zn at 2.79 Å", "moved_from_there_Å": 0.4, "spin_in_s,_p_and_d": {"r²SCAN": "0.059 0.080 0.009", "LAK": "0.064 0.086 0.009", "HSE06": "0.063 0.086 0.011"}, "isotropic_coupling_MHz": {"r²SCAN": 1131, "LAK": 1221, "HSE06": 1186}, "principal_values_MHz": {"r²SCAN": [1078, 1080, 1236], "LAK": [1160, 1162, 1341], "HSE06": [1129, 1131, 1298]}}, {"nucleus": "¹¹⁵In of atom 29", "neighbours": "O at 2.17, 2.18, 2.19, 2.21 and 2.31 Å; nearest metal Ga at 2.91 Å", "from_the_defect_Å": 2.02, "in_the_perfect_film": "O at 2.11, 2.15, 2.16, 2.17, 2.25 and 2.29 Å; nearest metal Zn at 2.95 Å", "moved_from_there_Å": 0.1, "spin_in_s,_p_and_d": {"r²SCAN": "0.054 0.042 0.011", "LAK": "0.057 0.050 0.010", "HSE06": "0.066 0.046 0.012"}, "isotropic_coupling_MHz": {"r²SCAN": 1652, "LAK": 1608, "HSE06": 1841}, "principal_values_MHz": {"r²SCAN": [1600, 1601, 1754], "LAK": [1550, 1550, 1725], "HSE06": [1782, 1782, 1959]}}, {"nucleus": "¹⁷O of atom 116", "neighbours_(and_how_many_O_each_metal_has)": "Zn at 1.97 Å (5 O), Zn at 1.99 Å (5 O), Zn at 2.01 Å (5 O), In at 2.17 Å (5 O)", "from_the_defect_Å": 2.9, "in_the_perfect_film": "Zn at 1.96 Å (5 O), Zn at 1.98 Å (4 O), Zn at 2.01 Å (5 O), In at 2.17 Å (6 O)", "moved_from_there_Å": 0.1, "spin_in_s,_p_and_d": {"r²SCAN": "0.005 0.055 0.000", "LAK": "0.005 0.057 0.000", "HSE06": "0.006 0.058 0.000"}, "isotropic_coupling_MHz": {"r²SCAN": -43.7, "LAK": -46.0, "HSE06": -45.9}, "principal_values_MHz": {"r²SCAN": [-32.9, -33.0, -65.3], "LAK": [-35.4, -35.6, -67.0], "HSE06": [-34.3, -34.3, -69.2]}}, {"nucleus": "¹⁷O of atom 130", "neighbours_(and_how_many_O_each_metal_has)": "Zn at 2.05 Å (4 O), In at 2.15 Å (6 O), In at 2.20 Å (5 O), In at 2.31 Å (5 O)", "from_the_defect_Å": 3.27, "in_the_perfect_film": "Zn at 2.01 Å (4 O), In at 2.16 Å (6 O), In at 2.19 Å (5 O), In at 2.29 Å (6 O)", "moved_from_there_Å": 0.07, "spin_in_s,_p_and_d": {"r²SCAN": "0.006 0.050 0.000", "LAK": "0.006 0.053 0.000", "HSE06": "0.007 0.051 0.000"}, "isotropic_coupling_MHz": {"r²SCAN": -56.7, "LAK": -58.0, "HSE06": -59.7}, "principal_values_MHz": {"r²SCAN": [-47.0, -47.1, -76.0], "LAK": [-48.3, -48.5, -77.2], "HSE06": [-49.4, -49.6, -80.1]}}, {"nucleus": "⁶⁷Zn of atom 42", "neighbours": "O at 1.98, 1.99 and 2.04 Å; H at 1.72 Å; nearest metal Zn at 2.95 Å", "from_the_defect_Å": 1.72, "in_the_perfect_film": "O at 1.94, 1.95, 1.99 and 2.12 Å; nearest metal Ga at 2.79 Å", "moved_from_there_Å": 0.62, "spin_in_s,_p_and_d": {"r²SCAN": "0.007 0.010 0.005", "LAK": "0.007 0.010 0.004", "HSE06": "0.007 0.010 0.003"}, "isotropic_coupling_MHz": {"r²SCAN": 31.8, "LAK": 31.4, "HSE06": 30.0}, "principal_values_MHz": {"r²SCAN": [29.2, 29.5, 36.6], "LAK": [28.9, 29.2, 36.1], "HSE06": [27.7, 28.0, 34.3]}}, {"nucleus": "¹¹⁵In of atom 8", "neighbours": "O at 2.09, 2.15, 2.21, 2.22, 2.24 and 2.63 Å; nearest metal Zn at 3.13 Å", "from_the_defect_Å": 5.18, "in_the_perfect_film": "O at 2.10, 2.18, 2.19, 2.21 and 2.25 Å; nearest metal Zn at 3.13 Å", "moved_from_there_Å": 0.15, "spin_in_s,_p_and_d": {"r²SCAN": "0.005 0.002 0.001", "LAK": "0.005 0.002 0.001", "HSE06": "0.005 0.002 0.001"}, "isotropic_coupling_MHz": {"r²SCAN": 153, "LAK": 131, "HSE06": 135}, "principal_values_MHz": {"r²SCAN": [150, 151, 159], "LAK": [127, 128, 137], "HSE06": [132, 132, 141]}}], "ESR_pattern's_standard_deviation_mT": {"whole": {"r²SCAN": 176.8, "LAK": 173.1, "HSE06": 195.7}, "without_the_nucleus_that_adds_most": {"r²SCAN": 49.7, "LAK": 51.4, "HSE06": 50.3}}, "run_times": ["r²SCAN single point with spin, and hyperfine couplings, in VASP (162 atoms): 2,133 s on 16 vCPUs (AMD EPYC).", "LAK single point with spin, and hyperfine couplings, in VASP (162 atoms): 2,165 s on 16 vCPUs (AMD EPYC).", "HSE06 single point with spin, and hyperfine couplings, in VASP (162 atoms): 2,591 s on 32 vCPUs (AMD EPYC)."]}